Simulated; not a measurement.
{"formula": "AuInS", "space_group": "P2_1/c", "property": "band gap", "method": {"name": "HSE06, without phonons or spin–orbit coupling, but for the values that name the coupling", "program": "dft", "known_error": "In our tests on 150 semiconductors to which it gave 1 to 4 eV, HSE06 missed the measured gap by 0.3 eV on average, and was up to about 1 eV too narrow in ionic ones."}, "notes": ["HSE06's band edges were sought on its k-mesh, at points where the ground state's bands lie at or near their edges, and where its own levels pointed to a narrower gap. So a place that symmetry doesn't fix is usually taken from those bands, and is only rough.", "The change that spin–orbit coupling makes to the gap is from HSE06 made self-consistent with it.", "Coordinates of k are in the reciprocal axes of the conventional cell."], "values": {"band_gap_eV": 1.38, "gap_type": "indirect", "valence_top_at": "near k = (0.25, 0, −0.5)", "conduction_bottom_at": "near k = (0.39, 0.07, 0.06)", "least_direct_gap_eV": 1.51, "least_direct_gap_at": "near k = (0.5, 0.31, 0)", "band_gap_with_spin_orbit_eV": 1.37, "least_direct_gap_with_spin_orbit_eV": 1.55}, "structure": {"cell": {"a": 6.608, "b": 6.419, "c": 7.206, "beta": 114.58}, "sites": [["Au", "4e", 0.2342, 0.2417, 0.2561], ["In", "4e", 0.3674, 0.6139, 0.1963], ["S", "4e", 0.1397, 0.6263, 0.8017]], "relaxed_in": "r²SCAN", "starting_structure": "a calculated one from the Alexandria database"}, "ground_state": {"method": "r²SCAN", "program": "dft", "energy_above_hull_meV_per_atom": 42, "band_gap_eV": 1.13, "band_gap_with_spin_orbit_eV": 1.14, "magnetic_order": "none"}, "run_times": {"this_property": ["HSE06 single point with band energies, 2 runs (12 atoms): 25 s (20 k-points, bands at 5 k-points) and 50 s (64 k-points, bands at 7 k-points) on 16 vCPUs (AMD EPYC).", "HSE06+SOC single point with band energies (12 atoms, 20 k-points, bands at 5 k-points): 1.7 min on 32 vCPUs (AMD EPYC).", "Together these used 75 vCPU-minutes."]}}